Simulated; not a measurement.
{"formula": "SrAuIn4", "space_group": "Cmcm", "property": "orbital make-up of the electronic states", "method": {"name": "r²SCAN, with Löwdin's projections of the states", "program": "our DFT code", "known_error": "In our tests on 61 crystals, our DFT code and VASP agreed within 0.05 eV on a centre and 1 point on a share nine times in ten, but another choice of orbitals often changes a share by 10 to 60% of itself, and typically moves a centre by 0.1 eV, or by 0.3 for an early metal's d and 0.7 for a metal's p."}, "notes": ["Our DFT code projects the states on free atoms' orbitals, made orthogonal by Löwdin's method, and our own script averages over energy, so counts and shares are approximate.", "A shell's centre is the mean energy of the middle 80% of its filled states, over all its element's atoms, and its marks are the means around their 10% and 90% points. Its count includes its share of the bonds, so a formally empty shell has one too.", "Energies are from the Fermi level, and states are counted down to −12 eV, or −17 for In 5s and In 5p. A shell may have gaps between its marks, so its centre is a mean and needn't be a level. Weight in a distant band can pull a mark far out, and the centre too.", "Densities of states are of both spins, and are converged to about 5%, except beside narrow peaks and in dips. Those at the Fermi level are averaged over about 0.1 eV, so beside a steep edge they take in its tail.", "The rest of the states lies in shells that aren't named, such as most elements' outer s, or in no orbital, as between the atoms. Most metals' empty p shells aren't projected on, so their neighbours' counts and shares take in part of that weight.", "The empty d shell of Sr is projected on for the shares, and not for the counts.", "The d shell of Sr is wide enough to take in part of the neighbours' states, so its weight at the Fermi level can be too high.", "These states are calculated without spin–orbit coupling, which would split Au 5d and In 5p."], "structure": {"cell": {"a": 4.64, "b": 17.241, "c": 7.688}, "sites": [["Sr", "4c", 0, 0.3746, 0.25], ["Au", "4c", 0, 0.7261, 0.25], ["In", "4a", 0, 0, 0], ["In", "4c", 0, 0.5643, 0.25], ["In", "8f", 0, 0.18, 0.0512]], "relaxed_in": "r²SCAN", "starting_structure": "a calculated one from the Alexandria database"}, "values": {"filled_shells": {"Au 5d": {"electrons_per_atom": 9.6, "centre_eV": -5.34, "lower_mark_eV": -6.3, "upper_mark_eV": -4.2}, "In 5s": {"electrons_per_atom": 1.3, "centre_eV": -5.4, "lower_mark_eV": -8.6, "upper_mark_eV": -1.6}, "In 5p": {"electrons_per_atom": 2.2, "centre_eV": -3.1, "lower_mark_eV": -7.3, "upper_mark_eV": -0.7}}, "states_at_the_fermi_level_per_eV_per_atom": 0.27, "mean_states_per_eV_per_atom_in_ranges_from_the_fermi_level": {"−1.5 to 0 eV": 0.4, "−0.3 to 0 eV": 0.27, "0 to 0.3 eV": 0.3, "0 to 1.5 eV": 0.37}, "shares_at_the_fermi_level_percent": {"In 5p": 55, "In 5s": 19, "Sr 4d": 16, "Au 5d": 4, "the rest": 6}, "states_at_the_fermi_level_per_eV_per_atom_of_its_element": {"Sr 4d": 0.26, "Au 5d": 0.058, "In 5s": 0.078, "In 5p": 0.22}}, "ground_state": {"method": "r²SCAN", "program": "our DFT code", "energy_above_hull_meV_per_atom": 12, "magnetic_order": "none"}, "notes_on_the_results": {"notes": ["Within 1.5 eV of the Fermi level the density of states, per eV and atom and averaged over about 0.1 eV, is highest (0.53) at −1.40 eV. Within 1.5 eV of the Fermi level it is lowest (0.27) at −0.05 eV."]}, "run_times": {"this_property": ["Our DFT code, r²SCAN single point with density of states, 2 runs (12 atoms, 320 k-points, 2,025-point k-mesh for the density of states): 55 to 57 s each on 16 vCPUs (AMD EPYC).", "Of these, the runs added for the analysis of the shells (methods run: r²SCAN) used 15 vCPU-minutes.", "Of these, the runs added for the analysis of the Fermi level (methods run: r²SCAN) used 15 vCPU-minutes.", "A calculation may also rest on runs that weren't added for it."]}}